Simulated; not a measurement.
{"formula": "Ba(IO3)2·H2O", "space_group": "C2/c", "property": "relaxed structure and ground state", "method": {"name": "rev-vdW-DF2", "program": "VASP 6.6.1", "in_general": "The crystal is relaxed with density functional theory in VASP, a plane-wave PAW code, using rev-vdW-DF2, a nonlocal van der Waals functional, with spin. DFT starts from a learned potential's guess (PET-MAD or PET-OMat) where that lies near the starting structure, and from the starting structure too where the guess goes far. A few collinear magnetic orders are tried wherever a moment survives, and the relaxation keeps the starting symmetry unless such an order lowers it. All this is at 0 K, for perfectly ordered crystals, without zero-point energy, spin–orbit coupling or a Hubbard U. VASP gives the energies, forces and stresses, and our own optimiser moves the atoms and the cell, with the stress corrected for the finite cutoff."}, "values": {"volume_Å3_per_atom": 14.78, "density_g_per_cm3": 4.73, "formation_energy_eV_per_atom": -1.144, "band_gap_eV": 3.57, "least_direct_gap_eV": 3.63, "magnetic_order": "none"}, "structure": {"cell": {"a": 13.188, "b": 7.947, "c": 9.05, "beta": 131.57}, "sites": [["Ba", "4e", 0, 0.1383, 0.25], ["H", "8f", 0.0337, 0.2684, 0.8647], ["I", "8f", 0.1854, 0.4623, 0.6941], ["O", "4e", 0, 0.8019, 0.25], ["O", "8f", 0.0834, 0.3424, 0.089], ["O", "8f", 0.146, 0.0533, 0.6342], ["O", "8f", 0.185, 0.4089, 0.497]], "relaxed_in": "rev-vdW-DF2", "starting_structure": "a measured one from the Crystallography Open Database", "before_relaxation": {"space_group": "C2/c", "cell": {"a": 13.169, "b": 7.987, "c": 9.048, "beta": 131.23}, "sites": [["Ba", "4e", 0, 0.1412, 0.25], ["H", "8f", 0.0321, 0.26, 0.8604], ["I", "8f", 0.1882, 0.4663, 0.6974], ["O", "4e", 0, 0.8015, 0.25], ["O", "8f", 0.0892, 0.343, 0.0969], ["O", "8f", 0.145, 0.0503, 0.6326], ["O", "8f", 0.1864, 0.4098, 0.5028]]}}, "measured": ["Measured at an unlisted temperature: a = 13.169 Å, b = 7.987 Å, c = 9.048 Å and β = 131.23° (Kellersohn et al., Acta Crystallographica B, 1992; COD 2100756). The relaxed volume is 0.9% smaller. In the measured cell, the relaxed fractional coordinates put every atom within 0.08 Å of its measured place."], "notes_on_the_results": {"notes": ["Relaxed Ba(IO₃)₂·H₂O: space group C2/c, 24 atoms in the primitive cell, 14.78 Å³ per atom, 4.73 g/cm³", "Neighbours: Ba has 11 O at 2.67 to 3.17 Å. H has 1 O at 0.99 Å, and faces 1 O at 1.77 Å (O–H···O 164°). I has 3 O (1 at 1.82, 1 at 1.83 and 1 at 1.85 Å) [IO₃ trigonal pyramid]. O1 has 2 H at 0.99 Å (111° apart) and 1 Ba at 2.67 Å. O2 has 1 H at 1.77 Å on another atom, 1 I at 1.85 Å and 1 Ba at 2.84 Å. O3 has 1 I at 1.82 Å and 2 Ba at 2.71 and 3.13 Å. O4 has 1 I at 1.83 Å and 2 Ba at 2.89 and 3.17 Å.", "Formation energy: −1.144 eV per atom, from bcc Ba (space group Im-3m), H₂ molecules, solid I₂ (space group Cmce) and O₂ molecules.", "Magnetism: no moments survive from a start with parallel spins.", "Band gap (rev-vdW-DF2): 3.57 eV, indirect, from a point near k = (0, 0.5, 0) to the zone-boundary point k = (0.5, 0.5, 0). The least direct gap is 3.63 eV, at a point near k = (0.37, 0.5, 0.01). Here k is in the reciprocal axes of the conventional cell."]}, "run_times": {"this_calculation": ["VASP, rev-vdW-DF2 single point, 2 runs (24 atoms): 1.9 min (16 k-points, spin-polarised, light settings) and 3.4 min (4×4×4 k-mesh) on 32 vCPUs.", "The learned potential PET-OMat, finite-difference Hessian to precondition DFT's relaxation (24 atoms): 8 s on 4 vCPUs (Intel Xeon).", "VASP, rev-vdW-DF2 relaxation (24 atoms, 16 k-points, 4 steps): 4.8 min on 32 vCPUs (AMD EPYC).", "VASP, rev-vdW-DF2 single point with band energies (24 atoms, 3×3×3 k-mesh, bands at 99 k-points): 4.3 min on 32 vCPUs (AMD EPYC).", "Together these used 7.7 vCPU-hours."]}}